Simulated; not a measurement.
{"formula": "Ca5MgCl12", "space_group": "C2/m", "property": "spin–orbit splittings at the band edges", "method": {"name": "r²SCAN with spin–orbit coupling", "program": "dft", "known_error": "In our tests on 11 semiconductors with no atom heavier than tellurium, r²SCAN's split-off energies were typically 5% under the measured ones (in Carrier and Wei, arXiv:cond-mat/0403409), while its gaps are usually too narrow, and its spin splittings have had only one test against measurement (Sakano et al., arXiv:1205.3005)."}, "notes": ["The bands, and so the gap, were made self-consistent with spin–orbit coupling, with no atom moved.", "The crystal has an inversion, which with time reversal keeps every level twofold, so no band's spins are split.", "Coordinates of k are in the reciprocal axes of the conventional cell.", "The remaining notes are on the crystal's structure and ground state.", "The gap of a halide in r²SCAN+rVV10 is typically 25 to 35% too narrow, by our tests."], "values": {"r²SCAN_gap_without_the_coupling_eV": 5.74, "r²SCAN_gap_with_the_coupling_eV": 5.73, "valence_top_at": "Γ", "conduction_bottom_at": "zone-boundary point k = (0, 1, 0)", "valence_spin_splitting_meV": 0, "valence_spin_splitting_coefficient_α_eV_Å": 0, "conduction_spin_splitting_meV": 0, "conduction_spin_splitting_coefficient_α_eV_Å": 0}, "structure": {"cell": {"a": 6.933, "b": 12.009, "c": 11.702, "beta": 101.39}, "sites": [["Ca", "2a", 0, 0, 0], ["Ca", "4g", 0, 0.3333, 0], ["Ca", "4h", 0, 0.1667, 0.5], ["Mg", "2d", 0, 0.5, 0.5], ["Cl", "4i", 0.2292, 0, 0.6181], ["Cl", "4i", 0.3741, 0, 0.1237], ["Cl", "8j", 0.1945, 0.3449, 0.6181], ["Cl", "8j", 0.1245, 0.1669, 0.8739]], "relaxed_in": "r²SCAN+rVV10", "starting_structure": "a calculated one from the Alexandria database"}, "ground_state": {"method": "r²SCAN+rVV10", "program": "dft", "energy_above_hull_meV_per_atom": 35, "magnetic_order": "none"}, "notes_on_the_results": {"notes": ["Without the coupling, neither edge is a threefold level that lies clear of the other bands, so no split-off energy is given."]}, "run_times": {"this_property": ["r²SCAN single point (18 atoms, 24 k-points): 15 s on 4 vCPUs (Intel Xeon).", "r²SCAN single point (18 atoms, 81 k-points): 8 s on 16 vCPUs (Intel Xeon).", "r²SCAN single point with band energies, 3 runs (18 atoms, 24 k-points): from 15 s (bands at 53 k-points) to 25 s (bands at 77 k-points) on 16 vCPUs (Intel Xeon), summing to 61 s.", "r²SCAN+SOC single point with band energies (18 atoms, 24 k-points, with a search for the band edges over many further k-points): 60 s on 16 vCPUs (Intel Xeon).", "Together these used 35 vCPU-minutes."]}}